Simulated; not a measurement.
{"formula": "VMnIrZn", "space_group": "F-43m", "property": "relaxed structure and formation energy", "method": {"name": "r²SCAN", "program": "dft", "known_error": "On magnetic metals in our tests, it missed measured formation enthalpies by 0.08 eV per atom and volumes by 2% on average. Its competing phases and elements may have used any of our builds. Put on one zero, their energies agreed within 0.13 meV per atom in nine of ten, but about one magnetic run in fifty ended in another state."}, "notes": ["A learned potential took the relaxation's first steps, and DFT finished it. No distortion of lower symmetry was looked for, except any that an order of spins or orbitals brings, so the crystal may be unstable against one.", "The values with spin–orbit coupling rest on a further run, with no atom moved and the spins started along c. All the others leave it out.", "The hull is built from a list of measured and predicted phases of these elements, in the same method. Most of those were relaxed by a learned potential and then loosely by DFT, which in a few left the potential's cell as it was.", "In our tests the cohesive energies of 22 transition metals missed by 0.4 eV per atom on average, and a compound carries its elements' errors in proportion.", "The states at the Fermi level are averaged over about 0.1 eV.", "Our list of phases has no other structure of this formula, so none was compared.", "r²SCAN can give a metal moments that are too large, or that the real one lacks, and can choose the wrong order."], "caution": "Some of these results are doubtful; see the notes after them.", "values": {"formation_energy_eV_per_atom": -0.332, "energy_above_hull_meV_per_atom": 75, "cohesive_energy_eV_per_atom": 4.46, "band_gap_eV": 0.0, "states_at_fermi_level_per_eV_per_atom": 0.68, "unenhanced_sommerfeld_coefficient_mJ_per_K2_per_mol_of_atoms": 1.6, "density_g_per_cm3": 11.06, "volume_Å3_per_atom": 13.64, "magnetic_order": "ferrimagnetic", "kind_of_order_is_decided_in_this_method": false, "net_moment_μB_per_formula_unit": 2.24, "formation_energy_with_spin_orbit_eV_per_atom": -0.33, "band_gap_with_spin_orbit_eV": 0.0, "states_at_fermi_level_with_spin_orbit_per_eV_per_atom": 0.7, "dimensions_of_bonding": 3, "is_polar": false, "nearest_neighbours_Å": {"Mn–Zn": 2.61, "V–Ir": 2.61, "V–Mn": 2.61}, "neighbours": {"V": "4 Mn at 2.61 Å, 4 Ir at 2.61 Å and 6 Zn at 3.01 Å", "Mn": "4 V at 2.61 Å, 4 Zn at 2.61 Å and 6 Ir at 3.01 Å", "Ir": "4 V at 2.61 Å, 4 Zn at 2.61 Å and 6 Mn at 3.01 Å", "Zn": "4 Mn at 2.61 Å, 4 Ir at 2.61 Å and 6 V at 3.01 Å"}, "lowest_mixture_of_other_formulas": [{"formula": "MnIrZn2", "space_group": "Fm-3m", "share_of_atoms": 0.5, "formation_energy_eV_per_atom": -0.317, "structure_is_by_analogy": true}, {"formula": "V3Ir", "space_group": "Pm-3n", "share_of_atoms": 0.333, "formation_energy_eV_per_atom": -0.563, "structure_is_from": "the Materials Project"}, {"formula": "Mn3Ir", "space_group": "Pm-3m", "share_of_atoms": 0.167, "formation_energy_eV_per_atom": -0.363, "structure_is_by_analogy": true}], "energy_above_that_mixture_meV_per_atom": 75}, "structure": {"cell": {"a": 6.021}, "sites": [["V", "4a", 0, 0, 0], ["Mn", "4c", 0.25, 0.25, 0.25], ["Ir", "4d", 0.75, 0.75, 0.75], ["Zn", "4b", 0.5, 0.5, 0.5]], "relaxed_in": "r²SCAN", "before_relaxation": {"source": "a calculated one from the Open Quantum Materials Database", "space_group": "F-43m", "cell": {"a": 5.936}, "sites": [["V", "4a", 0, 0, 0], ["Mn", "4c", 0.25, 0.25, 0.25], ["Ir", "4d", 0.75, 0.75, 0.75], ["Zn", "4b", 0.5, 0.5, 0.5]]}}, "notes_on_the_results": {"notes": ["The formation energy is relative to bcc V, antiferromagnetic δ-Mn (lower in r²SCAN than its usual form), fcc Ir and hcp Zn.", "The magnetic order is undecided, since the lowest states are too close to rank with confidence."]}, "run_times": {"relaxation_and_ground_state": ["The learned potential PET-OMat, first guess at the structure, which DFT may not use (4 atoms): 9 s on 4 vCPUs (AMD EPYC).", "r²SCAN single point (4 atoms, 6×6×6 k-mesh, spin-polarised): 33 s on 4 vCPUs (AMD EPYC).", "r²SCAN relaxation (4 atoms, 9×9×9 k-mesh, spin-polarised, 4 steps): 6 s on 4 vCPUs (AMD EPYC).", "r²SCAN relaxation, 2 runs (spin-polarised): 12 s (4 atoms, 16×16×16 k-mesh, 4 steps) and 13 s (8 atoms, 392 k-points, 6 steps) on 16 vCPUs.", "r²SCAN single point, 7 runs (spin-polarised, light settings): from 7 s (4 atoms, 9×9×9 k-mesh) to 34 s (16 atoms, 256 k-points) on 4 vCPUs, summing to 91 s.", "r²SCAN single point, 2 runs (spin-polarised): 12 s (16 atoms, 256 k-points, light settings) and 21 s (8 atoms, 2,048 k-points) on 16 vCPUs.", "r²SCAN single point with band energies (4 atoms, 16×16×16 k-mesh, bands at 145 k-points, spin-polarised): 30 s on 4 vCPUs (Intel Xeon).", "r²SCAN single point with density of states (4 atoms, 14×14×14 k-mesh, spin-polarised): 20 s on 4 vCPUs (AMD EPYC).", "r²SCAN+SOC single point with density of states (4 atoms, 14×14×14 k-mesh): 26 s on 16 vCPUs (AMD EPYC).", "Together these used 35 vCPU-minutes."]}}